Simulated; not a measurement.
{"formula": "Mg3CdTe4", "space_group": "P-43m", "property": "a dopant's or impurity's charge states, levels and formation energy", "of": {"defect": "In on Mg's site"}, "series": ["Guests on Mg's site in Mg3CdTe4 (P-43m)", "In on Mg's site in different crystals"], "results": {"r²SCAN+rVV10": {"method": {"name": "r²SCAN+rVV10 supercell at one k-point, searched from several starting structures in PBEsol, corrected for its size, and set against HSE06's band edges, with the energies of the states that are stable or nearly so from a larger supercell of 96 atoms", "program": "VASP 6.6.1 for the supercells and the alignment of the band edges, and our DFT code for the host's permittivities, gap in HSE06 and competing phases, with our own scripts for the search, the relaxations and the size correction", "known_error": "As it's run here, 16 levels of single donors were 0.12 eV from measured ones on average, or 39% of their mean depth. It gave no value for 4 more, which may be the harder ones. The tests of the method as it's run here weren't blind: the calculation, and our rules for which values count, were refined after results on those cases had been seen, though nothing was fitted to them. With earlier builds and no larger supercell, a blind test missed our pass mark on 20 donors, whose depths were 0.15 eV from measured ones on average (75% of the mean depth). Formation energies were checked only for 8 interstitial 3d metals in Si, and were 0.43 eV (16%) from measured ones on average, and mostly too low.", "formation_energies": "They are VASP's, all lowered by 0.02 eV, which is our DFT code's difference from it on single points at a charge of +1, each with its own elements. That is because VASP's PAW files here are lighter."}, "values": {"host_band_gap_in_HSE06_eV": 2.75, "stable_charges": null, "transition_levels": [{"charges": "+1/0", "above_valence_band_eV": null, "below_conduction_band_eV": null}, {"charges": "0/-1", "above_valence_band_eV": null, "below_conduction_band_eV": null}], "formation_energy_with_fermi_level_at_valence_band_top_eV": {"+1": -1.25, "0": null, "-1": 3.26}, "formation_energy_with_fermi_level_in_mid_gap_eV": null, "growth_for_these_energies": {"favours_the_defect": "most", "chemical_potentials_from_elements_at_0_K_eV": {"In": -0.35, "Mg": -1.53}, "in_equilibrium_with": ["solid InTe (structure by analogy)", "solid MgTe from the Materials Project"]}, "unpaired_electrons": {"+1": 0, "0": 1, "-1": 0}}, "bader_charges": {"method": "Bader's partition of r²SCAN+rVV10's density in our DFT code, on VASP's structures and spins, in units of e. They are usually much smaller than formal charges.", "by_the_cell's_charge": {"+1": {"guest": 0.88, "atom_that_it_replaces": 1.6, "nearest_neighbours": [{"element": "Te", "count": 4, "mean_charge": -1.03, "in_the_perfect_crystal": -1.36}]}, "−1": {"guest": 0.34, "atom_that_it_replaces": 1.6, "nearest_neighbours": [{"element": "Mg", "count": 2, "mean_charge": 1.6, "in_the_perfect_crystal": 1.6}, {"element": "Cd", "count": 1, "mean_charge": 0.6, "in_the_perfect_crystal": 0.62}, {"element": "Te", "count": 3, "mean_charge": -1.18, "in_the_perfect_crystal": -1.36}]}}}, "second_code": {"method": "Our DFT code repeated the stable states in r²SCAN+rVV10 as single points on VASP's structures and spins, with its own PAW files and its own energies of the elements. It then searched each for a lower electronic state, with the spin free and the atoms held. The structures, the band edges, any change in a larger supercell and any hydrogen-like estimate are taken from the first calculation, so those aren't checked. For a localised carrier only the closed shell at its structure was repeated, since its energy is taken from that.", "search_by_charge": {"+1": "It found no state more than 0.05 eV lower.", "−1": "It found no state more than 0.05 eV lower."}}}, "HSE06": {"method": {"name": "HSE06 supercell at one k-point, with the atoms relaxed from where r²SCAN+rVV10 left them after a search in PBEsol, and corrected for its size, with r²SCAN+rVV10's changes of energy in a larger supercell of 96 atoms", "program": "Our DFT code, after the semilocal runs in VASP 6.6.1, with our own scripts for the search, the relaxations and the size correction", "known_error": "As it's run here, 19 levels of single donors were 0.10 eV from measured ones on average, or 32% of their mean depth. It gave no value for 1 more, which may be the harder ones. The tests of the method as it's run here weren't blind: the calculation, and our rules for which values count, were refined after results on those cases had been seen, though nothing was fitted to them. With an earlier build of VASP, no larger supercell and the atoms held, a blind test missed our pass mark on 20 donors, whose depths were 0.13 eV from measured ones on average (59% of the mean depth)."}, "values": {"host_band_gap_eV": 2.75, "stable_charges": [1, 0, -1], "transition_levels": [{"charges": "+1/0", "above_valence_band_eV": 2.26, "below_conduction_band_eV": 0.5}, {"charges": "0/-1", "above_valence_band_eV": 2.28, "below_conduction_band_eV": 0.47}]}}, "DD-RSH-CAM": {"method": {"name": "DD-RSH-CAM supercell at one k-point, with the atoms relaxed from where r²SCAN+rVV10 left them after a search in PBEsol, and corrected for its size, with r²SCAN+rVV10's changes of energy in a larger supercell of 96 atoms", "program": "Our DFT code, after the semilocal runs in VASP 6.6.1, with our own scripts for the search, the relaxations and the size correction", "known_error": "As it's run here, 20 levels of single donors were 0.15 eV from measured ones on average, or 50% of their mean depth, and mostly too deep. The tests of the method as it's run here weren't blind: the calculation, and our rules for which values count, were refined after results on those cases had been seen, though nothing was fitted to them. With an earlier build of VASP, no larger supercell and the atoms held, a blind test missed our pass mark on 17 donors, whose depths were 0.19 eV from measured ones on average (79% of the mean depth)."}, "values": {"host_band_gap_eV": 3.36, "stable_charges": [1, 0, -1], "transition_levels": [{"charges": "+1/0", "above_valence_band_eV": 2.63, "below_conduction_band_eV": 0.72}, {"charges": "0/-1", "above_valence_band_eV": 2.65, "below_conduction_band_eV": 0.71}], "capture_of_a_carrier": {"charge_before": 0, "captures": "hole", "zero_phonon_line_eV": 2.63, "relaxation_energy_eV": 0.53, "mean_phonon_energy_meV": 18, "huang_rhys_factor": 29.7, "classical_barrier_to_nonradiative_capture_eV": 2.08, "emission_peak_if_radiative_eV": 2.1, "emission_width_at_300_K_eV": 0.4}}}}, "formation_energy_from_the_elements_in_mid_gap": {"about": "The guest comes from its element at 0 K, and any atom that it replaces returns to its own, so no compound limits their chemical potentials. The Fermi level is in the middle of HSE06's gap, and each method has its own lowest charge there. The elements have r²SCAN's structures and magnetic orders in each method, but for weak moments and moves worth under 0.05 eV, and any change that r²SCAN found in a larger supercell is added in each. Unless it's noted otherwise, the r²SCAN and rev-vdW-DF2 values are VASP's, shifted by our DFT code's difference from it on single points in r²SCAN. The HSE06 value comes from the same code and supercells as its levels, with no dispersion forces. The rev-vdW-DF2 value comes from single points in VASP on r²SCAN's structures and spins, at each charge within 0.5 eV of the lowest in r²SCAN. HSE06's and rev-vdW-DF2's formation energies haven't been checked against measurements.", "r²SCAN+rVV10": {"no_value": "It isn't settled in this method."}, "HSE06": {"program": "our DFT code", "charge": 1, "energy_eV": 1.29, "by_charge_with_fermi_level_at_valence_band_top_eV": {"+1": -0.08, "0": 2.17, "−1": 4.45}}, "rev-vdW-DF2": {"no_value": "It isn't settled in this method."}}, "explaining_quantities": {"about": "These are for the first supercell, and the charges that came out stable, except those whose energy is only an estimate. Each functional relaxes from the last one's structure, and stops once it's predicted to gain under 8 meV more (16 in r²SCAN, after its first step), so distances may be a few hundredths of an Å off its own minimum, or still the last one's. One k-point can split bonds that should be equal, by as much as 6% for a soft centre in a narrow gap, and so a splitting of that size doesn't show a real distortion. A guest's move off its site may be false too. Orbitals are Kohn–Sham ones at the supercell's one k-point, which misses the band edges, and count from that functional's own valence-band top with no correction for the cell's charge, so they aren't transition levels. The nearest atoms needn't all be bonded.", "host_band_edges_on_r²SCAN+rVV10's_structure_with_the_mean_potentials_aligned": {"r²SCAN+rVV10": {"valence_band_top_eV": 0.0, "conduction_band_bottom_eV": 2.4}, "HSE06": {"valence_band_top_eV": -0.29, "conduction_band_bottom_eV": 2.46}}, "host_static_permittivity_in_r²SCAN_principal_values": [7.9, 7.9, 7.9], "r²SCAN+rVV10": {"moments_and_shares": "within VASP's atomic spheres", "nearest_atoms_of_the_replaced_atom_Å": {"Te": [2.79, 2.78, 2.79, 2.79]}, "by_charge": {"+1": {"is_settled": false, "no_atom_moved_in_this_functional": true, "nearest_atoms_Å": {"Te": [2.81, 2.81, 2.82, 2.82]}, "guest_off_its_site_Å": 0.01, "largest_move_of_a_host_atom_Å": 0.09, "the_cell's_moment_μB": 0, "highest_filled_orbital": {"eV": -0.35, "percent_on_the_guest": 0}, "lowest_empty_orbital": {"eV": 2.33, "percent_on_the_guest": 40}}, "0": {"is_settled": false, "nearest_atoms_Å": {"Te": [2.97, 2.97, 2.97, 2.97]}, "guest_off_its_site_Å": 0.01, "largest_move_of_a_host_atom_Å": 0.2, "percent_of_the_trapped_carrier_on_the_guest": 38}, "-1": {"is_settled": false, "no_atom_moved_in_this_functional": true, "nearest_atoms_Å": {"Te": [3.0, 3.02, 3.03], "Mg": [3.18, 3.2], "Cd": [3.35]}, "guest_off_its_site_Å": 1.94, "largest_move_of_a_host_atom_Å": 0.35, "the_cell's_moment_μB": 0, "highest_filled_orbital": {"eV": 1.22, "percent_on_the_guest": 38}, "lowest_empty_orbital": {"eV": 3.14, "percent_on_the_guest": 3}}}}, "HSE06": {"moments_and_shares": "Hirshfeld's and Voronoi's, in our DFT code", "nearest_atoms_of_the_replaced_atom_Å": {"Te": [2.79, 2.78, 2.79, 2.79]}, "by_charge": {"+1": {"no_atom_moved_in_this_functional": true, "nearest_atoms_Å": {"Te": [2.81, 2.81, 2.82, 2.82]}, "guest_off_its_site_Å": 0.01, "largest_move_of_a_host_atom_Å": 0.09, "the_cell's_moment_μB": 0, "highest_filled_orbital": {"eV": -0.37, "percent_on_the_guest": 0}, "lowest_empty_orbital": {"eV": 2.79, "percent_on_the_guest": 26}}, "0": {"no_atom_moved_in_this_functional": true, "nearest_atoms_Å": {"Te": [2.96, 2.96, 2.96, 2.97]}, "guest_off_its_site_Å": 0.02, "largest_move_of_a_host_atom_Å": 0.2, "the_cell's_moment_μB": 1, "moment_on_the_guest_μB": 0.27, "highest_filled_orbital": {"eV": 2.06, "percent_on_the_guest": 27}, "lowest_empty_orbital": {"eV": 2.78, "percent_on_the_guest": 28}}, "-1": {"nearest_atoms_Å": {"Te": [3.0, 3.02, 3.05], "Mg": [3.19, 3.22], "Cd": [3.37]}, "guest_off_its_site_Å": 1.91, "largest_move_of_a_host_atom_Å": 0.29, "the_cell's_moment_μB": 0, "highest_filled_orbital": {"eV": 1.29, "percent_on_the_guest": 28}, "lowest_empty_orbital": {"eV": 3.59, "percent_on_the_guest": 4}}}}, "DD-RSH-CAM": {"moments_and_shares": "Hirshfeld's and Voronoi's, in our DFT code", "nearest_atoms_of_the_replaced_atom_Å": {"Te": [2.78, 2.78, 2.78, 2.78]}, "by_charge": {"+1": {"no_atom_moved_in_this_functional": true, "nearest_atoms_Å": {"Te": [2.8, 2.81, 2.81, 2.81]}, "guest_off_its_site_Å": 0.01, "largest_move_of_a_host_atom_Å": 0.09, "the_cell's_moment_μB": 0, "highest_filled_orbital": {"eV": -0.38, "percent_on_the_guest": 0}, "lowest_empty_orbital": {"eV": 3.42, "percent_on_the_guest": 27}}, "0": {"no_atom_moved_in_this_functional": true, "nearest_atoms_Å": {"Te": [2.96, 2.96, 2.96, 2.96]}, "guest_off_its_site_Å": 0.02, "largest_move_of_a_host_atom_Å": 0.2, "the_cell's_moment_μB": 1, "moment_on_the_guest_μB": 0.28, "highest_filled_orbital": {"eV": 2.21, "percent_on_the_guest": 28}, "lowest_empty_orbital": {"eV": 3.4}}, "-1": {"nearest_atoms_Å": {"Te": [3.0, 3.02, 3.04], "Mg": [3.2, 3.22], "Cd": [3.38]}, "guest_off_its_site_Å": 1.89, "largest_move_of_a_host_atom_Å": 0.27, "the_cell's_moment_μB": 0, "highest_filled_orbital": {"eV": 1.41, "percent_on_the_guest": 30}, "lowest_empty_orbital": {"eV": 4.21, "percent_on_the_guest": 4}}}}}, "structure": {"host": {"relaxed_in": "r²SCAN+rVV10", "relaxed_by": "our DFT code", "cell": {"a": 6.458}, "sites": [["Mg", "3c", 0, 0.5, 0.5], ["Cd", "1a", 0, 0, 0], ["Te", "4e", 0.2529, 0.2529, 0.2529]], "starting_structure": "an ordered model of a disordered alloy, made by putting other elements into a structure from the Materials Project or the Crystallography Open Database and relaxing it with the learned potential PET-OMat"}, "defect_in_r²SCAN+rVV10": {"supercell_vectors_Å": [[6.458, -6.458, 6.458], [6.458, -6.458, -6.458], [6.458, 12.917, 0.0]], "the_16_nearest_atoms_from_the_guest_by_charge_Å": {"+1, not settled": [["Te", -1.64, -1.6, 1.62], ["Te", -1.64, 1.63, -1.6], ["Te", 1.64, -1.62, -1.62], ["Te", 1.64, 1.62, 1.62], ["Mg", -3.25, -0.04, -3.23], ["Mg", 3.25, 0.05, -3.23], ["Mg", 3.25, -3.24, 0.05], ["Cd", -0.08, -3.25, -3.25], ["Mg", -3.26, -3.24, -0.03], ["Cd", 0.06, 3.26, -3.25], ["Mg", -3.25, 3.26, 0.06], ["Mg", 3.26, 3.25, -0.03], ["Mg", -3.26, 0.05, 3.25], ["Mg", 3.27, -0.02, 3.25], ["Cd", 0.04, -3.26, 3.26], ["Cd", -0.03, 3.27, 3.26]], "0, not settled": [["Te", 1.73, -1.7, -1.72], ["Te", 1.75, 1.7, 1.7], ["Te", -1.75, -1.7, 1.69], ["Te", -1.74, 1.7, -1.71], ["Mg", 3.26, -3.25, 0.0], ["Mg", 3.26, 0.01, -3.27], ["Mg", -3.27, 3.25, 0.0], ["Cd", -0.01, 3.27, 3.26], ["Cd", 0.0, -3.27, 3.26], ["Mg", 3.26, 3.26, -0.02], ["Mg", 3.27, -0.01, 3.26], ["Mg", -3.28, 0.01, 3.26], ["Mg", -3.27, -0.01, -3.27], ["Cd", 0.01, 3.26, -3.28], ["Mg", -3.28, -3.26, -0.01], ["Cd", -0.03, -3.27, -3.28]], "-1, not settled": [["Te", 2.91, -0.49, -0.52], ["Te", -0.54, 2.91, -0.6], ["Te", -0.53, -0.57, 2.93], ["Mg", -2.07, -2.1, 1.17], ["Mg", -2.1, 1.16, -2.13], ["Cd", 1.33, -2.17, -2.17], ["Te", -3.7, -0.52, -0.51], ["Te", -0.45, -0.5, -3.72], ["Te", -0.46, -3.72, -0.52], ["Te", 2.55, 2.52, 2.51], ["Mg", -2.06, 4.4, 1.11], ["Mg", 4.37, -2.12, 1.16], ["Mg", -2.08, 1.11, 4.45], ["Mg", 4.41, 1.16, -2.14], ["Cd", 1.16, -2.16, 4.47], ["Cd", 1.16, 4.47, -2.18]]}}}, "notes": {"on all the methods": ["Charges from +1 to −1 were calculated, in a supercell of 48 atoms whose images lie 11.2 Å apart. There, at one mean-value k-point, away from Γ, VASP relaxed 34 defect structures with PBEsol, and then, with r²SCAN+rVV10, the best at each charge that the defect held. A relaxation stops, often at its first step in the second functional, once it is predicted to gain under 4 meV more in the first or 8 meV in the second (16 after its first step), and that gain is counted. One that runs out of steps may have up to 50 meV left. The size correction (after Kumagai and Oba) uses a static permittivity of 7.9. Of the structures in PBEsol, 20 began from random distortions, at charges of +1, 0 and −1. Where PBEsol left other forms near the best there, the lowest few were relaxed in r²SCAN+rVV10 too. Last, three in PBEsol began from the best structure of a nearby charge. That stage found no clearly lower state that is counted.", "Only the nearest neighbours are listed, so longer bonds may be left out.", "Every value leaves out spin–orbit coupling, which in r²SCAN+rVV10 narrows the host's gap by 0.26 eV (11%).", "The host was relaxed with its symmetry kept. On a coarser k-mesh that both codes took, VASP's gap with the supercell's PAW files differs from our DFT code's in HSE06 by −0.081 eV (−3.0%), and in DD-RSH-CAM by −0.085 eV (−2.5%). The conduction-band bottom is set by our DFT code's gap, so depths below it from VASP's cells would change by as much against VASP's own.", "DD-RSH-CAM's share of exact exchange comes from the electronic permittivity in r²SCAN, and wasn't made self-consistent. Fitted to the screening in the random-phase approximation on r²SCAN's bands, its inverse range is 1.11 Å⁻¹.", "The search can still miss a lower structure. In 91 settled defects of a random sample, twelve further random starting structures at each charge that they held lowered the least energy at some Fermi level by over 0.1 eV in 11, in r²SCAN's first supercell. The median of those falls was 0.4 eV (17% of the gap), and the largest 1.9 eV. Counting unstable charges too, 27 of 424 states fell by over 0.1 eV. This record's values include no such further random structures.", "To scale any error here, 0.1 eV is 3.6% of this crystal's gap in HSE06. The tests and other runs of ours that the methods' notes cite mostly used earlier builds of the programs."], "on r²SCAN+rVV10": ["Aligned by the mean electrostatic potential, HSE06's valence-band top lies 0.29 eV below r²SCAN+rVV10's, and its conduction-band bottom 0.06 eV above r²SCAN+rVV10's, whose gap is 2.40 eV with the supercell's settings. Unless it is said below, a deep level stays put while those edges move, so its depth changes by that edge's shift.", "With r²SCAN+rVV10, VASP also relaxed the states that are stable or nearly so in a larger supercell, of 96 atoms whose images lie 15.8 Å apart, and corrected them likewise. That changed their energies by −0.01 eV at +1, −0.03 eV at 0 with the electron trapped and −0.04 eV at −1. The results include those changes, while the structures are the first cell's. Any other charge takes the change of the nearest one that was repeated without a trapped carrier. Counting from the valence-band top, the first cell alone gave (+1/0) at 1.94 eV; (0/−1) unsettled at 2.60 eV. Not all of that is settled.", "The charges' crossing (+1/−1) lies 2.25 eV above the valence-band top.", "At a charge of +1, it has 4 Te at 2.81 Å, where Mg had 4 Te at 2.79 Å. At a charge of −1, it has 3 Te at 3.00 to 3.03 Å, 2 Mg at 3.18 to 3.20 Å and 1 Cd at 3.35 Å, where Mg had 4 Te at 2.79 Å (of which 1 Te is now 4.38 Å away), and lies 1.9 Å off the site. At a charge of 0 the defect has the localised electron. 38% of its orbital is on one In, with 52% in all on four Te nearby. The In's 4 bonds to Te, of 2.81 Å, lengthen by 0.16 Å.", "These energies put the crystal 1 meV per atom above its competing phases of other formulas, which is within the functional's error, so it is taken as level with them, which narrows the chemical potentials' range or fixes them.", "The following capture's numbers are only for information, and aren't settled, since the energy of one of its two charges isn't. At a charge of 0 the defect can capture a hole from the valence-band top, which frees 1.91 eV. The atoms then move, by 4.2 amu^½ Å in mass-weighted distance, and give 0.49 eV to phonons, so the emission peaks at 1.42 eV. That relaxation includes its change of +0.06 eV from the first supercell to the larger one in r²SCAN+rVV10. Of the first supercell's 0.43 eV, 0.08 eV is the correction for the cell's size, mostly for the ions' polarisation beyond it. The motion and its forces are only those within the cell. By the forces that set off that motion, the phonons' mean energy is 17 meV, and so the Huang–Rhys factor is 29. That makes the band 0.22 eV wide at half its height in the cold, and 0.38 eV at 300 K. The two states' parabolas cross 1.0 eV up, which is the classical barrier to capture without light. Any error in HSE06's gap passes into these energies.", "At a charge of 0 the electron is loosely trapped. In our tests such ones came out up to 1.1 eV deeper than in HSE06, so that charge's energy and levels aren't settled. That charge may be the lowest in mid-gap, so the energy there isn't settled.", "These numbers aren't settled, and are only for information. The charges that came out stable are +1, 0 and −1. With the Fermi level at the valence-band top, the formation energy came out at 0.66 eV at a charge of 0. A localised carrier's energy is from an orbital of the distorted cell without it, and moves with its band edge from r²SCAN to HSE06. Counted from the valence-band top, the runs put the level (+1/0) at 1.91 eV and the level (0/−1) at 2.60 eV. In mid-gap the formation energy came out at 0.12 eV.", "With the Fermi level less than 1.25 eV above the valence-band top its energy is below zero, so it would form until it had pushed the Fermi level back.", "HSE06 often makes so wide a gap too narrow, by a few tenths of an eV or, in the widest, by over 2 eV, so levels may lie further from one edge or both than is given, and one just inside the true gap may be missed. The edges' error also passes into the formation energies of charged states, and of those with a shallow or localised carrier.", "The chemical potentials rest on energies at 0 K in r²SCAN+rVV10, by our DFT code, of the elements, the host and any competing phases, each relaxed within its symmetry and searched for lower magnetic states in small cells. Those phases were picked from lists of known and predicted crystals by earlier calculations and learned potentials' estimates, so one may have been missed. Unmeasured cells that seem to be only the host with a little of the guest weren't counted.", "The formation energy depends only on the difference between the two chemical potentials, and other pairs may give the same."], "on HSE06": ["Our DFT code then relaxed the perfect cell and four of the defect's structures in HSE06, on the same lattice but without dispersion forces. The perfect cell's atoms hardly moved. The valence-band top and the gap of 2.75 eV are HSE06's by our DFT code for the crystal's own cell, whose atoms were relaxed likewise, but on a k-mesh and with its symmetry kept. That hardly changed the gap.", "At each structure's end our DFT code searched for a lower electronic state, with the net spin free. The atoms were held in that search, so it can miss a state that is lower only once they have moved. For the states that count it found none more than 0.03 eV lower.", "With r²SCAN+rVV10, VASP also relaxed the states that are stable or nearly so in a larger supercell, of 96 atoms whose images lie 15.8 Å apart, and corrected them likewise. That changed their energies by −0.01 eV at +1, −0.03 eV at 0 and −0.04 eV at −1. HSE06 wasn't run in that cell, and its energies at those charges are given the same changes. Any other charge takes the change of the nearest one that was repeated without a trapped carrier. Where its own electron is spread and not trapped, that state takes the change of the one without it.", "Counting from the valence-band top, the study from r²SCAN+rVV10's energies, in the same gap, has (+1/0) at 1.91 eV; (0/−1) unsettled at 2.60 eV. That study's energy at a charge of 0 isn't plain r²SCAN's, whose self-interaction tends to spread a carrier. The trapped electron's energy is taken from its orbital, as calculated in the same structure without that carrier. Not all of that study's levels are settled.", "At a charge of +1, it has 4 Te at 2.81 Å, where Mg had 4 Te at 2.79 Å. At a charge of 0, with one unpaired electron and 81% of the atoms' spin on one In and four Te, it has 4 Te at 2.96 Å, where Mg had 4 Te at 2.79 Å. At a charge of −1, it has 3 Te at 3.00 to 3.05 Å, 2 Mg at 3.20 Å and 1 Cd at 3.37 Å, where Mg had 4 Te at 2.79 Å (of which 1 Te is now 4.40 Å away), and lies 1.9 Å off the site.", "The defect's own relaxation in HSE06 gained 0.00 eV at +1, 0.00 eV at 0 and 0.01 eV at −1. With self-interaction taken out, the study in r²SCAN traps an electron 0.84 eV from the conduction-band bottom, at a charge of 0. Methods can differ by half an eV or more on such a carrier, even on one structure.", "That relaxation includes its change of +0.06 eV from the first supercell to the larger one in r²SCAN+rVV10. Of the first supercell's 0.47 eV, 0.09 eV is the correction for the cell's size, mostly for the ions' polarisation beyond it. The motion and its forces are only those within the cell. By the forces that set off that motion, the phonons' mean energy is 18 meV, and so the Huang–Rhys factor is 30. That makes the band 0.23 eV wide at half its height in the cold, and 0.40 eV at 300 K. The two states' parabolas cross 1.4 eV up, which is the classical barrier to capture without light. Any error in HSE06's gap passes into these energies. Stiff modes rule the phonons' mean energy, so the Huang–Rhys factor is a lower bound. This hybrid's light, as it's calculated here, wasn't checked against measurement.", "The charge 0 is stable by only 0.01 eV, which is within this method's error, so it may not be stable at all. HSE06 often makes so wide a gap too narrow, by a few tenths of an eV or, in the widest, by over 2 eV, so levels may lie further from one edge or both than is given, and one just inside the true gap may be missed."], "on DD-RSH-CAM": ["Our DFT code then relaxed the perfect cell and four of the defect's structures in DD-RSH-CAM, on the same lattice but without dispersion forces. The perfect cell's atoms moved by up to 0.01 Å, which gained 0.00 eV, and the defect's structures were given the same moves beforehand. The valence-band top and the gap of 3.36 eV are DD-RSH-CAM's by our DFT code for the crystal's own cell, whose atoms were relaxed likewise, but on a k-mesh and with its symmetry kept. That narrowed the gap by 0.01 eV. DD-RSH-CAM's share of exact exchange falls from 100% at short range to 18% at long range, which is the inverse of the crystal's electronic permittivity, and is half way between at 0.4 Å.", "At each structure's end our DFT code searched for a lower electronic state, with the net spin free. The atoms were held in that search, so it can miss a state that is lower only once they have moved. For the states that count it found none more than 0.03 eV lower.", "With r²SCAN+rVV10, VASP also relaxed the states that are stable or nearly so in a larger supercell, of 96 atoms whose images lie 15.8 Å apart, and corrected them likewise. That changed their energies by −0.01 eV at +1, −0.03 eV at 0 and −0.04 eV at −1. DD-RSH-CAM wasn't run in that cell, and its energies at those charges are given the same changes. Any other charge takes the change of the nearest one that was repeated without a trapped carrier. Where its own electron is spread and not trapped, that state takes the change of the one without it.", "As the Fermi level rises through the gap, the defect's charge goes from +1 to 0, then −1. (+1/0) lies 2.63 eV above the valence-band top and 0.72 eV below the conduction-band bottom. (0/−1) lies 2.65 eV above the valence-band top and 0.71 eV below the conduction-band bottom.", "Counting from the valence-band top, the study from r²SCAN+rVV10's energies, in HSE06's gap of 2.8 eV, has (+1/0) at 1.91 eV; (0/−1) unsettled at 2.60 eV. That puts (+1/0) 0.84 eV below HSE06's conduction-band bottom. That study's energy at a charge of 0 isn't plain r²SCAN's, whose self-interaction tends to spread a carrier. The trapped electron's energy is taken from its orbital, as calculated in the same structure without that carrier. Not all of that study's levels are settled.", "At a charge of +1, it has 4 Te at 2.81 Å, where Mg had 4 Te at 2.78 Å. At a charge of 0, with one unpaired electron and 81% of the atoms' spin on one In and four Te, it has 4 Te at 2.96 Å, where Mg had 4 Te at 2.78 Å. At a charge of −1, it has 3 Te at 3.00 to 3.04 Å, 2 Mg at 3.21 Å and 1 Cd at 3.38 Å, where Mg had 4 Te at 2.78 Å (of which 1 Te is now 4.40 Å away), and lies 1.9 Å off the site.", "The defect's own relaxation in DD-RSH-CAM gained 0.00 eV at +1, 0.00 eV at 0 and 0.02 eV at −1. With self-interaction taken out, the study in r²SCAN traps an electron 0.84 eV from the conduction-band bottom, at a charge of 0. Methods can differ by half an eV or more on such a carrier, even on one structure.", "At a charge of 0 the defect can capture a hole from the valence-band top, which frees 2.63 eV. The atoms then move, by 4.5 amu^½ Å in mass-weighted distance, and give 0.53 eV to phonons, so the emission peaks at 2.10 eV. That relaxation includes its change of +0.06 eV from the first supercell to the larger one in r²SCAN+rVV10. Of the first supercell's 0.47 eV, 0.09 eV is the correction for the cell's size, mostly for the ions' polarisation beyond it. The motion and its forces are only those within the cell. By the forces that set off that motion, the phonons' mean energy is 18 meV, and so the Huang–Rhys factor is 30. That makes the band 0.23 eV wide at half its height in the cold, and 0.40 eV at 300 K. The two states' parabolas cross 2.1 eV up, which is the classical barrier to capture without light. Any error in DD-RSH-CAM's gap passes into these energies. Stiff modes rule the phonons' mean energy, so the Huang–Rhys factor is a lower bound. This hybrid's light, as it's calculated here, wasn't checked against measurement.", "The charge 0 is stable by only 0.01 eV, which is within this method's error, so it may not be stable at all."]}, "run_times": ["HSE06 single point, with a search for lower states, in our DFT code, 2 runs (48 atoms): 160 to 241 s each on 8 vCPUs (AMD EPYC, Intel Xeon).", "HSE06 relaxation, with a search for lower states, in our DFT code, 5 runs (48 atoms): 78 to 989 s each on 8 vCPUs (AMD EPYC, Intel Xeon).", "HSE06 band edges of the host in our DFT code (8 atoms): 6 s on 16 vCPUs (AMD EPYC).", "HSE06 relaxation of the host's own cell in our DFT code (8 atoms): 12 s on 8 vCPUs (Intel Xeon).", "HSE06 band edges of the host in our DFT code (8 atoms): 13 s on 8 vCPUs (Intel Xeon).", "DD-RSH-CAM single point, with a search for lower states, in our DFT code, 2 runs (48 atoms): 143 to 216 s each on 8 vCPUs (AMD EPYC, Intel Xeon).", "DD-RSH-CAM relaxation, with a search for lower states, in our DFT code, 5 runs (48 atoms): 153 to 1,054 s each on 8 vCPUs (AMD EPYC, Intel Xeon).", "DD-RSH-CAM band edges of the host in our DFT code (8 atoms): 9 s on 16 vCPUs (AMD EPYC).", "DD-RSH-CAM relaxation of the host's own cell in our DFT code (8 atoms): 51 s on 8 vCPUs (Intel Xeon).", "DD-RSH-CAM band edges of the host in our DFT code (8 atoms): 52 s on 8 vCPUs (Intel Xeon).", "HSE06 single point of a reference in our DFT code, 2 runs (1 to 2 atoms): 15 to 17 s each on 8 vCPUs (AMD EPYC).", "r²SCAN+rVV10 single point, with a search for lower states, in our DFT code, 4 runs (48 atoms): 61 to 125 s each on 8 vCPUs (Intel Xeon).", "r²SCAN+rVV10 single point of a reference in our DFT code, 2 runs (1 to 2 atoms): 3 to 4 s each on 8 vCPUs (AMD EPYC)."]}